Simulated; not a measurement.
{"formula": "Cu3Au", "space_group": "Pm-3m", "property": "the elastic constants, and the bulk, shear and Young's moduli", "method": {"name": "small strains, starting from the crystal as relaxed in vdW-DF-cx", "program": "VASP 6.6.1", "run_in": "vdW-DF-cx", "as_run": ["VASP strained the relaxed crystal, in vdW-DF-cx."], "in_general": "The cell is strained slightly along each independent direction, its atoms are relaxed, and the elastic constants are read from the stresses, in the ground state's own method and magnetic order. The moduli are Hill's means for a dense polycrystal at 0 K. They say how a perfect crystal gives at first, and nothing of when it yields or breaks. Our DFT code, VASP or ABINIT gives the forces and stresses, and our own scripts fit the constants to them. Outside our DFT code they also relax the atoms, and they correct VASP's stress for its cutoff."}, "notes": ["VASP strained the relaxed crystal, in vdW-DF-cx."], "values": {"bulk_modulus_in_GPa": 163, "shear_modulus_in_GPa": 54, "Young's_modulus_in_GPa": 145}, "structure": {"cell": {"a": 3.728}, "sites": [["Cu", "3c", 0, 0.5, 0.5], ["Au", "1a", 0, 0, 0]], "relaxed_in": "vdW-DF-cx", "starting_structure": "a measured one from the Crystallography Open Database"}, "notes_on_the_results": {"notes": ["Elastic constants in GPa (atoms relaxed under strains of about 2%): C₁₁ = 205, C₁₂ = 142, C₄₄ = 76.9.", "A polycrystal, by Hill's mean: bulk modulus 163 GPa, shear modulus 53.5 GPa, Young's modulus 145 GPa, Poisson's ratio 0.35."]}, "run_times": {"this_calculation": ["The learned potential PET-OMat, finite-difference Hessian to precondition DFT's relaxation, 2 runs (4 atoms): 1 s each on 4 vCPUs (AMD EPYC).", "VASP, vdW-DF-cx relaxation in a fixed cell for the elastic constants, 2 runs (4 atoms, 20×20×20 k-mesh, 1 step): 5.5 to 6.6 min each on 16 vCPUs (AMD EPYC).", "Together these used 3.2 vCPU-hours."]}}